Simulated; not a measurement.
{"material": "amorphous Si₇₂Y₂₈ oxynitride with 10% N", "family": "silicate glasses and oxynitrides", "design": {"base": "Si", "second": "Y", "second_percent": 28, "third": null, "third_percent": 0, "fourth": null, "fourth_percent": 0, "nitrogen": 10}, "nominal_atomic_percent": {"N": 6.39, "O": 57.53, "Si": 25.98, "Y": 10.1}, "method": "One cell of this glass, which learned potentials quenched from the melt and DFT then relaxed. One cell's values scatter about the glass's. Springs kept the hot anions from pairing. So fast a quench leaves more disorder than a real glass has, and the composition may really crystallise or unmix. VASP then calculated the cells in r²SCAN+rVV10 at one k-point, without spin. A cell counts as relaxed if no force is over 0.15 eV/Å. A learned potential proposes how the ions follow a strain or a field, and directions in which it slides are pinned. That can leave one cell's modulus a fifth too high. The moduli are Voigt's averages, an upper bound. Neighbours are counted within 1.32 times the cation's usual distance to its three nearest anions, and their means are over the cations. The mean bond length averages each kind of bond's median. The formation energy is from the elements' crystals and molecules, whose runs had their own cutoff and k-meshes, with no correction. The electrons' responses are plain r²SCAN's. The spectrum is of independent electrons on a finer mesh, with the empty bands raised by HSE06's shift. Tauc's line is fitted where α is 30,000 to 200,000 per cm, and no gap is given where it ends well below the cells' lowest transitions. The index is at 633 nm, from ε∞ in a finite field, with that spectrum's dispersion.", "check_against_measurements": {"summary": "Against measurements on dense films and bulk glasses of oxides and oxynitrides, this method's mean error, and its root-mean-square error in a change, were: density 1% low and 5% (45 cases); Young's modulus 18% low and 21% (29 cases); index 1% high and 3% (34 cases); dielectric constant κ 3% low and 37% (76 cases); Tauc gap 13% low and 23% (31 cases, and 1 with no value). Over amorphous materials of all sorts, they were 1% high and 2% for 50 bond lengths, and 1% high and 13% for 53 coordination numbers. No formation energy or thermal conductivity was compared.", "properties": {"density": {"bar": "met", "least_change_taken_as_resolved": "12%"}, "Young's modulus": {"bar": "missed, with an error in a change of 21% (23% among films), against a bar of 11% and 64% for predicting no change", "least_change_taken_as_resolved": "26%"}, "refractive index": {"bar": "missed, with an error in a change of 4.1% among films, against a bar of 3.5% and 19% for predicting no change", "least_change_taken_as_resolved": "7%"}, "dielectric constant κ": {"bar": "missed, with an error in a change of 37% (45% among films), against a bar of 15% and 90% for predicting no change", "least_change_taken_as_resolved": "57%"}, "Tauc gap": {"bar": "missed, with an error in a change of 23%, against a bar of 9% and 39% for predicting no change", "least_change_taken_as_resolved": "26%"}, "mean bond length": {"bar": "missed, with an error in a change of 2.7% among films, against a bar of 2% and 22% for predicting no change", "least_change_taken_as_resolved": "4%"}, "mean coordination number": {"bar": "missed, with an error in a change of 13% (15% among films), against a bar of 10% and 69% for predicting no change", "least_change_taken_as_resolved": "17%"}}}, "atoms_in_the_cell": {"N": 6, "O": 56, "Si": 25, "Y": 10}, "density_g_per_cm3": 3.43, "youngs_modulus_gpa": 106.375, "mean_coordination": 4.686, "mean_bond_length_angstrom": 1.907, "formation_energy_ev_per_atom": -3.018, "bulk_modulus_gpa": 77.105, "shear_modulus_gpa": 41.878, "failures": [], "structure_from_the_learned_potential": {"cubic_cell_side_angstrom": 10.769, "positions_angstrom": {"N": [[5.343, 10.501, 4.389], [2.563, 0.138, 2.304], [6.466, 10.637, 7.156], [3.938, 9.65, 6.65], [9.279, 6.208, 8.119], [4.502, 7.504, 3.454]], "O": [[0.417, 6.871, 0.791], [6.586, 5.96, 4.819], [8.767, 8.445, 1.555], [7.271, 9.676, 10.593], [0.8, 10.448, 7.067], [9.705, 4.607, 0.315], [9.7, 8.778, 9.738], [3.181, 3.024, 6.468], [4.278, 6.88, 6.864], [7.27, 3.765, 1.405], [10.299, 3.594, 7.702], [9.251, 2.333, 1.385], [9.444, 1.745, 9.486], [6.605, 1.856, 10.249], [9.419, 7.35, 4.043], [4.954, 6.65, 9.418], [6.236, 8.331, 5.629], [0.739, 1.664, 0.311], [1.131, 5.254, 9.768], [4.505, 9.813, 0.575], [1.843, 2.346, 8.785], [8.457, 5.797, 2.107], [8.959, 9.972, 6.724], [3.003, 2.757, 3.078], [6.369, 2.403, 3.759], [2.378, 0.747, 4.818], [7.92, 0.755, 4.917], [6.711, 5.968, 7.645], [7.966, 3.901, 8.763], [4.552, 1.741, 8.126], [0.973, 4.651, 4.359], [2.32, 7.936, 5.564], [10.461, 8.087, 6.408], [5.018, 2.447, 1.426], [4.403, 4.534, 8.02], [5.58, 6.76, 1.174], [0.614, 2.088, 3.292], [0.952, 4.433, 1.78], [7.408, 6.137, 10.165], [1.876, 9.078, 0.489], [2.961, 0.602, 10.291], [0.787, 5.692, 6.896], [2.976, 6.843, 1.226], [1.481, 8.048, 2.99], [9.494, 3.857, 3.175], [2.342, 7.966, 8.267], [10.479, 10.147, 4.575], [2.85, 3.189, 0.391], [4.166, 4.85, 2.26], [9.599, 10.718, 0.768], [5.504, 4.369, 10.529], [7.097, 7.86, 3.235], [6.006, 3.292, 6.405], [9.103, 5.123, 5.783], [8.454, 1.856, 7.12], [7.316, 0.202, 2.572]], "Si": [[4.655, 3.055, 7.176], [4.244, 6.466, 2.144], [6.186, 3.027, 0.465], [10.497, 9.73, 6.141], [1.652, 7.761, 1.425], [3.735, 3.354, 1.783], [10.057, 5.101, 7.081], [0.398, 3.766, 3.195], [5.086, 6.022, 7.931], [8.836, 9.347, 0.143], [2.116, 2.003, 10.32], [5.932, 7.333, 4.314], [6.525, 0.83, 3.886], [2.184, 1.386, 3.352], [8.554, 7.26, 2.692], [9.022, 2.751, 8.324], [3.182, 8.15, 6.93], [7.906, 0.427, 6.553], [0.431, 5.239, 0.448], [7.907, 5.531, 8.758], [5.496, 9.872, 5.996], [8.811, 4.154, 1.643], [5.85, 5.943, 10.578], [9.92, 1.477, 0.22], [2.958, 10.303, 0.801]], "Y": [[8.316, 7.301, 6.132], [7.298, 3.922, 4.891], [2.592, 0.872, 7.013], [3.093, 9.453, 4.118], [0.336, 7.521, 8.765], [6.208, 9.273, 1.746], [5.616, 0.233, 9.343], [2.093, 4.323, 7.983], [9.483, 0.581, 3.121], [0.716, 6.772, 4.723]]}}, "structure_relaxed_by_dft": {"cubic_cell_side_angstrom": 10.757, "positions_angstrom": {"N": [[5.337, 10.484, 4.38], [2.543, 0.13, 2.304], [6.461, 10.639, 7.137], [3.936, 9.64, 6.651], [9.282, 6.201, 8.121], [4.482, 7.475, 3.47]], "O": [[0.402, 6.86, 0.797], [6.592, 5.958, 4.833], [8.735, 8.435, 1.545], [7.255, 9.662, 10.564], [0.809, 10.433, 7.077], [9.68, 4.6, 0.304], [9.693, 8.77, 9.717], [3.194, 3.027, 6.461], [4.278, 6.871, 6.847], [7.246, 3.766, 1.422], [10.299, 3.593, 7.689], [9.224, 2.34, 1.374], [9.437, 1.733, 9.462], [6.62, 1.855, 10.239], [9.412, 7.356, 4.038], [4.942, 6.648, 9.413], [6.223, 8.325, 5.632], [0.73, 1.669, 0.318], [1.142, 5.246, 9.766], [4.485, 9.786, 0.592], [1.837, 2.348, 8.766], [8.45, 5.783, 2.115], [8.946, 9.958, 6.697], [2.989, 2.751, 3.072], [6.342, 2.406, 3.749], [2.374, 0.749, 4.821], [7.912, 0.763, 4.892], [6.716, 5.984, 7.644], [7.958, 3.896, 8.755], [4.566, 1.757, 8.13], [0.971, 4.63, 4.373], [2.308, 7.931, 5.567], [10.458, 8.077, 6.407], [5.004, 2.425, 1.418], [4.421, 4.533, 8.011], [5.573, 6.752, 1.182], [0.602, 2.078, 3.291], [0.936, 4.424, 1.786], [7.402, 6.134, 10.167], [1.858, 9.064, 0.481], [2.945, 0.596, 10.277], [0.8, 5.697, 6.893], [2.971, 6.834, 1.222], [1.48, 8.036, 2.988], [9.468, 3.833, 3.184], [2.366, 7.948, 8.277], [10.491, 10.141, 4.572], [2.843, 3.187, 0.384], [4.158, 4.836, 2.257], [9.578, 10.706, 0.761], [5.493, 4.361, 10.518], [7.078, 7.847, 3.237], [6.029, 3.298, 6.389], [9.112, 5.133, 5.766], [8.468, 1.857, 7.09], [7.298, 0.205, 2.552]], "Si": [[4.677, 3.062, 7.163], [4.234, 6.452, 2.149], [6.178, 3.02, 0.469], [10.494, 9.719, 6.14], [1.643, 7.747, 1.42], [3.725, 3.344, 1.779], [10.055, 5.104, 7.073], [0.387, 3.757, 3.203], [5.09, 6.026, 7.921], [8.822, 9.336, 0.134], [2.104, 2.002, 10.303], [5.916, 7.318, 4.321], [6.505, 0.832, 3.868], [2.171, 1.381, 3.351], [8.538, 7.253, 2.692], [9.016, 2.749, 8.305], [3.182, 8.139, 6.926], [7.9, 0.434, 6.53], [0.419, 5.229, 0.448], [7.909, 5.529, 8.756], [5.49, 9.865, 5.988], [8.795, 4.137, 1.642], [5.842, 5.936, 10.571], [9.9, 1.477, 0.214], [2.94, 10.286, 0.799]], "Y": [[8.303, 7.309, 6.129], [7.316, 3.923, 4.847], [2.596, 0.877, 7.012], [3.079, 9.441, 4.12], [0.357, 7.52, 8.762], [6.203, 9.251, 1.732], [5.621, 0.237, 9.328], [2.105, 4.329, 7.977], [9.469, 0.568, 3.117], [0.715, 6.759, 4.724]]}}, "run_times": ["melt and quench on the learned potential PET-MAD-S 1.6 (with VASP's single points, to correct its pressure), 6 runs (97 to 102 atoms): 4,590 to 4,998 s each on 4 vCPUs (AMD EPYC).", "r²SCAN+rVV10 relaxation in VASP, 6 runs (97 to 102 atoms): 293 to 845 s each on 16 vCPUs (AMD EPYC).", "r²SCAN response to a field in VASP, 4 runs (97 to 102 atoms): 978 to 2,554 s each on 16 vCPUs (AMD EPYC, Intel Xeon).", "r²SCAN+rVV10 force constants in VASP, 4 runs (97 to 102 atoms): 621 to 812 s each on 16 vCPUs (AMD EPYC).", "r²SCAN+rVV10 elastic constants in VASP, 6 runs (97 to 102 atoms): 613 to 1,175 s each on 16 vCPUs (AMD EPYC, Intel Xeon).", "HSE06 levels in VASP, 4 runs (97 to 102 atoms): 125 to 207 s each on 16 vCPUs (AMD EPYC, Intel Xeon).", "r²SCAN optical spectrum in VASP, 4 runs (97 to 102 atoms): 439 to 636 s each on 16 vCPUs (AMD EPYC, Intel Xeon)."]}